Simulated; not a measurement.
{"formula": "Li5Nb6O18", "space_group": "P1", "property": "relaxed structure and formation energy", "method": {"name": "r²SCAN", "program": "dft", "known_error": "On oxides and halides in our tests, it missed measured formation enthalpies by 0.07 eV per atom and volumes by 1% on average. Its competing phases and elements may have used any of our builds. Put on one zero, their energies agreed within 0.13 meV per atom in nine of ten, but about one magnetic run in fifty ended in another state."}, "notes": ["A learned potential took the relaxation's first steps, and DFT finished it. No distortion of lower symmetry was looked for, except any that an order of spins or orbitals brings, so the crystal may be unstable against one.", "The hull is built from a list of measured and predicted phases of these elements, in the same method. Most of those were relaxed by a learned potential and then loosely by DFT, which in a few left the potential's cell as it was.", "In our tests the cohesive energies of 22 transition metals missed by 0.4 eV per atom on average, and a compound carries its elements' errors in proportion.", "A label such as Li1 counts that element's sites, in the structure's order.", "The formation energy is relative to bcc Li, bcc Nb and O₂ molecules.", "Where the moments lie on non-metals, the gap in r²SCAN can be far narrower than a hybrid functional's.", "r²SCAN can choose the wrong magnetic order, or give one to a crystal that really has none."], "caution": "Some of these results are doubtful; see the notes after them.", "structure": {"cell": {"a": 7.54, "b": 8.903, "c": 11.066, "alpha": 105.77, "beta": 95.29, "gamma": 113.27}, "sites": [["Li", "1a", 0, 0, 0], ["Li", "1a", -0.0083, 0.9805, 0.5012], ["Li", "1a", 0.165, 0.3285, 0.8285], ["Li", "1a", 0.3346, 0.6608, 0.6684], ["Li", "1a", 0.3255, 0.6504, 0.1701], ["Li", "1a", 0.4936, 0.9862, 0.5029], ["Li", "1a", 0.5011, 0.9951, 0.0052], ["Li", "1a", 0.6607, 0.3214, 0.3256], ["Li", "1a", 0.8295, 0.6548, 0.6589], ["Li", "1a", 0.8264, 0.6566, 0.1745], ["Nb", "1a", 0.1073, 0.6465, 0.3871], ["Nb", "1a", 0.1172, 0.6694, 0.8808], ["Nb", "1a", 0.2725, 0.9775, 0.2134], ["Nb", "1a", 0.2851, 0.0013, 0.7208], ["Nb", "1a", 0.4215, 0.3141, 0.528], ["Nb", "1a", 0.4375, 0.3218, 0.0513], ["Nb", "1a", 0.6152, 0.6614, 0.8925], ["Nb", "1a", 0.6078, 0.6534, 0.3817], ["Nb", "1a", 0.7789, 0.9886, 0.7149], ["Nb", "1a", 0.7795, -0.0082, 0.226], ["Nb", "1a", 0.9311, 0.3354, 0.0312], ["Nb", "1a", 0.9383, 0.3232, 0.553], ["O", "1a", 0.005, 0.9058, 0.6738], ["O", "1a", -0.0008, 0.9056, 0.179], ["O", "1a", 0.0049, 0.5292, 0.1779], ["O", "1a", 0.0122, 0.5407, 0.6838], ["O", "1a", 0.2506, 0.4137, 0.5589], ["O", "1a", 0.2454, 0.4043, 0.0537], ["O", "1a", 0.2527, 0.7811, 0.5543], ["O", "1a", 0.2642, 0.7878, 0.0569], ["O", "1a", 0.2937, 0.8602, 0.3245], ["O", "1a", 0.2953, 0.1088, 0.0737], ["O", "1a", 0.2996, 0.1166, 0.5773], ["O", "1a", 0.3019, 0.8648, 0.8262], ["O", "1a", 0.3331, 0.2047, 0.8491], ["O", "1a", 0.3404, 0.5788, 0.8463], ["O", "1a", 0.3368, 0.5845, 0.3411], ["O", "1a", 0.3493, 0.2004, 0.3455], ["O", "1a", 0.5741, 0.0544, 0.7081], ["O", "1a", 0.5866, 0.0747, 0.2206], ["O", "1a", 0.5922, 0.4524, 0.2211], ["O", "1a", 0.6005, 0.4795, 0.7142], ["O", "1a", 0.6263, 0.5233, 0.4875], ["O", "1a", 0.6311, 0.5334, 0.9962], ["O", "1a", 0.6349, 0.771, 0.7397], ["O", "1a", 0.6278, 0.7747, 0.2382], ["O", "1a", 0.6594, 0.2348, 0.0099], ["O", "1a", 0.6651, 0.2415, 0.5184], ["O", "1a", 0.683, 0.8809, 0.0169], ["O", "1a", 0.6826, 0.8685, 0.5123], ["O", "1a", 0.9167, 0.7358, 0.38], ["O", "1a", 0.9242, 0.7488, 0.8915], ["O", "1a", 0.9231, 0.1165, 0.3948], ["O", "1a", 0.9237, 0.1208, 0.8855], ["O", "1a", 0.9444, 0.1736, 0.1359], ["O", "1a", 0.9493, 0.4394, 0.4108], ["O", "1a", 0.9632, 0.1934, 0.6586], ["O", "1a", 0.9752, 0.4499, 0.905]], "relaxed_in": "r²SCAN", "before_relaxation": {"source": "a calculated one from the Materials Project", "space_group": "P1", "cell": {"a": 7.686, "b": 9.076, "c": 11.218, "alpha": 105.77, "beta": 95.18, "gamma": 113.26}, "sites": [["Li", "1a", 0, 0, 0], ["Li", "1a", 0.001, 0.9927, 0.5007], ["Li", "1a", 0.1635, 0.3319, 0.8337], ["Li", "1a", 0.3362, 0.6682, 0.6699], ["Li", "1a", 0.3376, 0.6641, 0.1669], ["Li", "1a", 0.5001, 0.9963, 0.5004], ["Li", "1a", 0.5017, 0.9933, 0.0011], ["Li", "1a", 0.6617, 0.3286, 0.3323], ["Li", "1a", 0.8332, 0.6609, 0.6636], ["Li", "1a", 0.835, 0.668, 0.1707], ["Nb", "1a", 0.112, 0.6556, 0.3858], ["Nb", "1a", 0.1165, 0.6655, 0.8856], ["Nb", "1a", 0.2817, 0.9951, 0.2175], ["Nb", "1a", 0.2863, 0.0034, 0.7234], ["Nb", "1a", 0.4364, 0.3282, 0.5443], ["Nb", "1a", 0.4444, 0.3296, 0.0535], ["Nb", "1a", 0.615, 0.6528, 0.8835], ["Nb", "1a", 0.6181, 0.6642, 0.3822], ["Nb", "1a", 0.7848, 0.9978, 0.7158], ["Nb", "1a", 0.7892, 0.004, 0.2222], ["Nb", "1a", 0.9375, 0.3311, 0.0451], ["Nb", "1a", 0.946, 0.3317, 0.5537], ["O", "1a", 0.0075, 0.9131, 0.6756], ["O", "1a", 0.0078, 0.9168, 0.178], ["O", "1a", 0.0092, 0.5373, 0.181], ["O", "1a", 0.0166, 0.5453, 0.6842], ["O", "1a", 0.2523, 0.4163, 0.5565], ["O", "1a", 0.2538, 0.4121, 0.0568], ["O", "1a", 0.2549, 0.789, 0.555], ["O", "1a", 0.2686, 0.7965, 0.0563], ["O", "1a", 0.2967, 0.8675, 0.324], ["O", "1a", 0.3009, 0.1168, 0.0757], ["O", "1a", 0.3024, 0.1226, 0.5784], ["O", "1a", 0.3022, 0.8687, 0.8251], ["O", "1a", 0.3362, 0.208, 0.8514], ["O", "1a", 0.342, 0.5818, 0.8434], ["O", "1a", 0.3471, 0.602, 0.3431], ["O", "1a", 0.3635, 0.207, 0.3513], ["O", "1a", 0.5752, 0.0585, 0.7064], ["O", "1a", 0.5906, 0.0793, 0.2177], ["O", "1a", 0.5967, 0.4602, 0.2234], ["O", "1a", 0.5994, 0.4779, 0.7141], ["O", "1a", 0.6299, 0.5337, 0.487], ["O", "1a", 0.6308, 0.5355, 0.9963], ["O", "1a", 0.639, 0.7874, 0.7437], ["O", "1a", 0.641, 0.7853, 0.2375], ["O", "1a", 0.6658, 0.244, 0.013], ["O", "1a", 0.6729, 0.2499, 0.517], ["O", "1a", 0.6784, 0.8713, 0.0122], ["O", "1a", 0.6912, 0.8785, 0.5131], ["O", "1a", 0.9232, 0.7456, 0.3809], ["O", "1a", 0.9231, 0.7465, 0.8884], ["O", "1a", 0.9239, 0.1238, 0.3937], ["O", "1a", 0.9298, 0.1298, 0.8855], ["O", "1a", 0.9489, 0.1811, 0.1391], ["O", "1a", 0.9568, 0.4508, 0.4121], ["O", "1a", 0.9685, 0.2021, 0.6589], ["O", "1a", 0.9868, 0.456, 0.9135]]}}, "values": {"formation_energy_eV_per_atom": -2.709, "energy_above_hull_meV_per_atom": 54, "cohesive_energy_eV_per_atom": 6.08, "band_gap_eV": 1.09, "density_g_per_cm3": 4.57, "volume_Å3_per_atom": 11.03, "magnetic_order": "ferromagnetic", "kind_of_order_is_decided_in_this_method": false, "net_moment_μB_per_formula_unit": 1.0, "dimensions_of_bonding": 3, "is_polar": true, "nearest_neighbours_Å": {"Nb–O": 1.84, "Li–O": 1.97}, "neighbours": {"Li1, Li2, Li5, Li7, Li9 and Li10": "6 O at 1.97 to 2.42 Å [LiO₆ octahedron, uneven bonds, angles 69 to 113°]", "Li3, Li4, Li6 and Li8": "6 O at 2.00 to 2.43 Å [LiO₆ octahedron, uneven bonds, angles 71 to 113°]", "Nb1, Nb2, Nb3, Nb4, Nb5, Nb6, Nb8, Nb9, Nb11 and Nb12": "6 O at 1.84 to 2.21 Å [NbO₆ octahedron, uneven bonds, angles 76 to 104°]", "Nb7 and Nb10": "6 O (3 at 1.85 to 1.90 and 3 at 2.13 to 2.18 Å) [NbO₆ octahedron, uneven bonds, angles 69 to 102°]", "O1, O3, O7, O9, O10, O23, O24, O27, O28 and O29": "2 Nb (1 at 1.85 to 1.92 and 1 at 2.12 to 2.21 Å) and 2 Li at 2.02 to 2.27 Å", "O2, O6, O14, O18, O26, O30 and O32": "2 Nb (1 at 1.85 to 1.88 and 1 at 2.12 to 2.18 Å) and 2 Li (1 at 2.00 to 2.07 and 1 at 2.24 to 2.43 Å)", "O4, O8, O11, O12, O19 and O21": "2 Nb at 1.89 to 2.11 Å and 2 Li at 2.02 to 2.28 Å", "O5, O13, O15, O22, O25, O31 and O34": "2 Nb (1 at 1.84 to 1.86 and 1 at 2.08 to 2.16 Å) and 1 Li at 1.97 to 2.13 Å", "O16, O17 and O36": "2 Nb at 1.86 to 2.07 Å and 1 Li at 2.14 to 2.22 Å", "O20 and O33": "1 Li at 2.05 to 2.09 Å and 2 Nb at 2.10 to 2.16 Å", "O35": "2 Nb at 1.90 and 2.10 Å and 2 Li at 2.02 and 2.30 Å"}, "shortest_distances_of_other_pairs_Å": {"Li–Nb": 2.94, "Li–Li": 3.65, "Nb–Nb": 3.65}, "lowest_mixture_of_other_formulas": [{"formula": "LiNbO3", "space_group": "R3c", "share_of_atoms": 0.776, "formation_energy_eV_per_atom": -2.797, "structure_is_from": "the Materials Project"}, {"formula": "LiNb3O8", "space_group": "P2_1/c", "share_of_atoms": 0.207, "formation_energy_eV_per_atom": -2.864, "structure_is_from": "the Materials Project"}, {"formula": "O2", "space_group": "C2/m", "share_of_atoms": 0.017, "formation_energy_eV_per_atom": -0.028, "structure_is_from": "the Materials Project"}], "energy_above_that_mixture_meV_per_atom": 54}, "notes_on_the_results": {"notes": ["Through its 6 O, each Li shares a face with 1 Nb, edges with 3 Nb, and corners with 4 to 5 Li (Li–O–Li 118 to 125°) and 3 Nb. Through its 6 O, each Nb shares a face with 0 to 1 Li, edges with 2 to 3 Li, and corners with 2 to 3 Li and 6 Nb (Nb–O–Nb 134 to 148°).", "No other structure of this formula was found to lie lower.", "The magnetic order is undecided, since the lowest states are too close to rank with confidence.", "Whether the band gap is direct is left open, since the calculated cell is nearly 6 copies of a smaller one, whose bands it folds together."]}, "run_times": {"relaxation_and_ground_state": ["The learned potential PET-MAD, first guess at the structure, which DFT may not use (58 atoms): 33 s on 4 vCPUs (AMD EPYC).", "r²SCAN single point, 29 runs: from 14 s (58 atoms, 12 k-points, light settings) to 7.5 min (116 atoms, 36 k-points, spin-polarised) on 16 vCPUs (AMD EPYC), summing to 39 min.", "r²SCAN relaxation, 3 runs (58 atoms): from 68 s (18 k-points, 9 steps) to 8.3 min (60 k-points, spin-polarised, 12 steps) on 16 vCPUs (AMD EPYC), summing to 11 min.", "r²SCAN single point with band energies, 2 runs (58 atoms, 72 k-points, spin-polarised): 3.6 min (bands at 31 k-points) and 4.3 min (bands at 95 k-points) on 16 vCPUs (AMD EPYC).", "Together these used 15 vCPU-hours."]}}